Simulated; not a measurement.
{"formula": "LiMo2O5(AsO4)", "space_group": "Pmmn", "property": "band gap", "method": {"name": "HSE06, without phonons or spin–orbit coupling, but for the values that name the coupling", "program": "dft"}, "notes": ["HSE06's band edges were sought on its k-mesh, at points where the ground state's bands lie at or near their edges, and where its own levels pointed to a narrower gap. So a place that symmetry doesn't fix is usually taken from those bands, and is only rough.", "Coordinates of k are in the reciprocal axes of the conventional cell."], "values": {"band_gap_eV": 4.27, "gap_type": "direct", "valence_top_at": "near k = (0, 0.43, 0.48)", "conduction_bottom_at": "near k = (0, 0.43, 0.48)", "least_direct_gap_eV": 4.27, "band_gap_with_spin_orbit_eV": 4.26}, "structure": {"origin_choice": 2, "cell": {"a": 5.462, "b": 7.585, "c": 8.892}, "sites": [["Li", "2a", 0.25, 0.25, 0.1082], ["Mo", "4e", 0.25, 0.0398, 0.7617], ["As", "2b", 0.25, 0.75, 0.4566], ["O", "2a", 0.25, 0.25, 0.883], ["O", "4e", 0.25, 0.562, 0.5592], ["O", "4f", 0.007, 0.25, 0.6459], ["O", "8g", 0.0055, 0.5683, 0.8348]], "relaxed_in": "r²SCAN", "starting_structure": "a measured one from the Crystallography Open Database"}, "ground_state": {"method": "r²SCAN", "program": "dft", "energy_above_hull_meV_per_atom": 19, "band_gap_eV": 3.1, "magnetic_order": "none"}, "notes_on_the_results": {"notes": ["The gap with spin–orbit coupling is HSE06's, less the 0.01 eV that the coupling takes from the gap in r²SCAN on this structure."], "on_the_method": {"known_error": "In our tests on 35 oxides of early transition metals to which it gave over 4 eV, HSE06's gap was always wider than the measured one, mostly an edge of absorption, by 1.0 eV on average."}}, "run_times": {"this_property": ["HSE06 single point with band energies (26 atoms, 16 k-points, bands at 1 k-point): 35 s on 16 vCPUs (AMD EPYC).", "r²SCAN+SOC single point with band energies (26 atoms, 24 k-points, with a search for the band edges over many further k-points): 19 s on 16 vCPUs (AMD EPYC).", "Together these used 14 vCPU-minutes.", "Of these, the runs added for a study of the band edges with spin–orbit coupling (methods run: r²SCAN+SOC) used 5.1 vCPU-minutes.", "A calculation may also rest on runs that weren't added for it."]}}